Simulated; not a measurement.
{"formula": "Nb2Ru3Pt3", "space_group": "Pmmm", "property": "orbital make-up of the electronic states", "method": {"name": "r²SCAN, with Löwdin's projections of the states", "program": "our DFT code", "known_error": "In our tests on 61 crystals, our DFT code and VASP agreed within 0.05 eV on a centre and 1 point on a share nine times in ten, but another choice of orbitals often changes a share by 10 to 60% of itself, and typically moves a centre by 0.1 eV, or by 0.3 for an early metal's d and 0.7 for a metal's p."}, "notes": ["Our DFT code projects the states on free atoms' orbitals, made orthogonal by Löwdin's method, and our own script averages over energy, so counts and shares are approximate.", "A shell's centre is the mean energy of the middle 80% of its filled states, over all its element's atoms, and its marks are the means around their 10% and 90% points. Its count includes its share of the bonds, so a formally empty shell has one too.", "Energies are from the Fermi level, and states are counted down to −12 eV, or −17 for Nb 4d. A shell may have gaps between its marks, so its centre is a mean and needn't be a level. Weight in a distant band can pull a mark far out, and the centre too.", "Densities of states are of both spins, and are converged to about 5%, except beside narrow peaks and in dips. Those at the Fermi level are averaged over about 0.1 eV, so beside a steep edge they take in its tail.", "The rest of the states lies in shells that aren't named, such as most elements' outer s, or in no orbital, as between the atoms. Most metals' empty p shells aren't projected on, so their neighbours' counts and shares take in part of that weight.", "These states are calculated without spin–orbit coupling, which would split Pt 5d."], "structure": {"cell": {"a": 3.904, "b": 3.987, "c": 7.674}, "sites": [["Nb", "2q", 0, 0, 0.2426], ["Ru", "1b", 0.5, 0, 0], ["Ru", "1d", 0.5, 0, 0.5], ["Ru", "1e", 0, 0.5, 0], ["Pt", "1g", 0, 0.5, 0.5], ["Pt", "2t", 0.5, 0.5, 0.249]], "relaxed_in": "r²SCAN", "starting_structure": "a calculated one from the Alexandria database"}, "values": {"filled_shells": {"Nb 4d": {"electrons_per_atom": 4.1, "centre_eV": -3.37, "lower_mark_eV": -6.2, "upper_mark_eV": -1.0}, "Ru 4d": {"electrons_per_atom": 7.3, "centre_eV": -2.69, "lower_mark_eV": -5.5, "upper_mark_eV": -0.7}, "Pt 5d": {"electrons_per_atom": 8.8, "centre_eV": -4.27, "lower_mark_eV": -6.1, "upper_mark_eV": -1.7}}, "states_at_the_fermi_level_per_eV_per_atom": 0.44, "mean_states_per_eV_per_atom_in_ranges_from_the_fermi_level": {"−1.5 to 0 eV": 0.87, "−0.3 to 0 eV": 0.49, "0 to 0.3 eV": 0.46, "0 to 1.5 eV": 0.73}, "shares_at_the_fermi_level_percent": {"Ru 4d": 52, "Pt 5d": 22, "Nb 4d": 14, "the rest": 11}, "states_at_the_fermi_level_per_eV_per_atom_of_its_element": {"Nb 4d": 0.25, "Ru 4d": 0.61, "Pt 5d": 0.26}}, "ground_state": {"method": "r²SCAN", "program": "our DFT code", "energy_above_hull_meV_per_atom": 0, "magnetic_order": "none"}, "notes_on_the_results": {"notes": ["Within 1.5 eV of the Fermi level the density of states, per eV and atom and averaged over about 0.1 eV, is highest (1.40) at +1.40 eV. Within 1.5 eV of the Fermi level it is lowest (0.44) at the Fermi level."]}, "run_times": {"this_property": ["Our DFT code, r²SCAN single point with density of states (8 atoms, 405 k-points, 2,601-point k-mesh for the density of states): 22 s on 16 vCPUs (AMD EPYC)."]}}